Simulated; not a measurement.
{"formula": "CsAg2VO4", "space_group": "I-42m", "property": "Bader charges", "method": {"name": "r²SCAN, with Bader's analysis of the density", "program": "our DFT code", "known_error": "In our tests on over 100 crystals, our DFT code's and VASP's mean charges of an element differed by 0.01 e in the median, and by about 0.3 e at most, in perchlorates, where our DFT code's match a calculation with all the electrons."}, "notes": ["A Bader charge is not an oxidation state: in a salt it's usually smaller, and in an alloy it also counts how the atoms share the space.", "Our own script averages the atoms' charges, and gives any maximum of the density on a bond between two like atoms of a non-metal or metalloid to those atoms.", "The remaining notes are on the crystal's structure and ground state.", "r²SCAN puts Cu's and Ag's filled d levels too high, so such a compound's gap is typically 0.8 to 1.5 eV too narrow, and can close."], "values": {"mean_charges_e": {"Cs": 0.84, "Ag": 0.67, "V": 2.22, "O": -1.1}, "mean_basin_volumes_Å3": {"Cs": 28.4, "Ag": 20.1, "V": 7.6, "O": 14.4}}, "structure": {"cell": {"a": 5.886, "c": 7.709}, "sites": [["Cs", "2a", 0, 0, 0], ["Ag", "4d", 0, 0.5, 0.25], ["V", "2b", 0, 0, 0.5], ["O", "8i", 0.1671, 0.1671, 0.3677]], "relaxed_in": "r²SCAN", "starting_structure": "a calculated one from the Alexandria database"}, "ground_state": {"method": "r²SCAN", "program": "our DFT code", "energy_above_hull_meV_per_atom": 36, "magnetic_order": "none"}, "run_times": {"this_property": ["Our DFT code, r²SCAN single point with Bader charges (8 atoms, 7×7×7 k-mesh): 20 s on 4 vCPUs (Intel Xeon)."]}}